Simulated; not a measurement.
{"formula": "Na2ScInO4", "space_group": "P2/m", "property": "effective masses", "method": {"name": "r²SCAN without spin–orbit coupling or phonons, as the bare bands' conductivity masses, averaged over each edge's carriers at 300 K", "program": "The DFT code and BoltzTraP2 26.3.1", "known_error": "In our tests against HSE06 with spin–orbit coupling, r²SCAN's mean masses were 8% off for the electrons of 12 semiconductors and 13% off for the holes of nine, which were mostly too light."}, "notes": ["A carrier's mass is the harmonic mean over directions.", "The distance to the next band is the least at one k-point, among the states within 0.1 eV of the edge.", "Coordinates of k are in the reciprocal axes of the conventional cell.", "The remaining notes are on the crystal's structure and ground state.", "The gap in r²SCAN is typically 20 to 30% too narrow, by our tests."], "values": {"electron_mass_mₑ": 0.38, "electron_masses_by_direction_mₑ": {"at 4° from a": 0.33, "along b": 0.36, "at 4° from the normal to the ab plane": 0.51}, "electron_density_of_states_mass_mₑ": 0.38, "effective_density_of_conduction_states_at_300_K_per_cm3": 6e+18, "conduction_bottom_at": "Γ", "distance_to_the_next_conduction_band_eV": 1.36, "hole_mass_mₑ": 1.8, "hole_masses_by_direction_mₑ": {"along b": 0.76, "along a": 3.7, "normal to the ab plane": 18}, "hole_density_of_states_mass_mₑ": 3.7, "effective_density_of_valence_states_at_300_K_per_cm3": 1.8e+20, "valence_top_at": "zone-boundary point k = (0.5, 0, 0)", "distance_to_the_next_valence_band_eV": 0.12}, "structure": {"cell": {"a": 5.537, "b": 3.196, "c": 5.748, "beta": 108.99}, "sites": [["Na", "1a", 0, 0, 0], ["Na", "1e", 0.5, 0.5, 0], ["Sc", "1f", 0, 0.5, 0.5], ["In", "1g", 0.5, 0, 0.5], ["O", "2m", 0.227, 0, 0.7083], ["O", "2n", 0.2565, 0.5, 0.2878]], "relaxed_in": "r²SCAN", "starting_structure": "a calculated one from the Alexandria database"}, "ground_state": {"method": "r²SCAN", "program": "dft", "energy_above_hull_meV_per_atom": 22, "magnetic_order": "none"}, "run_times": {"this_property": ["r²SCAN single point with band energies, 2 runs (8 atoms, 96 k-points): 16 s (bands at 160 k-points) and 18 s (bands at 263 k-points) on 4 vCPUs (Intel Xeon).", "r²SCAN single point with band energies, 3 runs (8 atoms, 96 k-points): from 6 s to 9 s (both of those: bands at 320 k-points) on 16 vCPUs (Intel Xeon), summing to 24 s.", "BoltzTraP2, band interpolation and Boltzmann transport (8 atoms, 6 bands, 687 irreducible k-points): 11 s on 4 vCPUs (AMD EPYC).", "Together these used 9.4 vCPU-minutes."]}}